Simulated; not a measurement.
{"formula": "Ag2AlBSe4", "space_group": "I-4", "property": "piezoelectric response", "method": {"name": "r²SCAN, from the Berry phases and stresses of strained cells, the Born charges and the vibrations at Γ, at 0 K", "program": "dft", "known_error": "In our tests of r²SCAN on three crystals like wurtzite, d₃₃ was 2 to 20% from the measured one, and a soft crystal's coefficients, or those whose electrons' and atoms' parts largely cancel, can be much further off."}, "notes": ["The coefficients are the independent ones of one domain, in Voigt's notation, with x along a and y in the plane of a and b. e is for a held strain, and d for a free crystal.", "The remaining notes are on the crystal's structure and ground state.", "r²SCAN puts Cu's and Ag's filled d levels too high, so such a compound's gap is typically 0.6 to 1.1 eV too narrow, and can close."], "caution": "Some of these results are doubtful; see the notes after them.", "values": {"largest_longitudinal_e_C_per_m2": 0.32, "largest_longitudinal_d_pC_per_N": null, "largest_shear_d_pC_per_N": null, "size_of_hydrostatic_d_pC_per_N": 0.0, "largest_longitudinal_g_mV_m_per_N": null, "largest_thickness_coupling_k2_percent": null, "largest_shear_thickness_coupling_k2_percent": null, "largest_clamped_film_e31f_C_per_m2": 0.55, "largest_harvesting_figure_GPa": null, "e_C_per_m2": {"e14": 0.42, "e15": -0.05, "e31": -0.09, "e36": -0.03}, "d_pC_per_N": null, "elastic_constants_GPa": {"C11": 94.2, "C12": 57.2, "C13": 58.8, "C33": 79.7, "C44": 15.1, "C66": 30.3, "C16": 0.0}}, "structure": {"cell": {"a": 5.87, "c": 10.145}, "sites": [["Ag", "2a", 0, 0, 0], ["Ag", "2c", 0, 0.5, 0.25], ["Al", "2b", 0, 0, 0.5], ["B", "2d", 0, 0.5, 0.75], ["Se", "8g", 0.191, 0.2773, 0.635]], "relaxed_in": "r²SCAN", "starting_structure": "a calculated one from the Alexandria database"}, "ground_state": {"method": "r²SCAN", "program": "dft", "energy_above_hull_meV_per_atom": 37, "magnetic_order": "none"}, "notes_on_the_results": {"notes": ["Strain coefficients, for a free crystal, as calculated but too unsure to count: d₁₄ = 27.9, d₁₅ = −3.1, d₃₁ = −2.5 and d₃₆ = −1.1 pC/N.", "The longitudinal e is largest in size along (x, y, z) = (0.51, 0.64, 0.58), at +0.32 C/m². Of that, −0.59 comes from the electrons with the atoms held, and +0.91 from the atoms' shifts.", "The coupling k² of a plate's longitudinal thickness vibration is too unsure to count as a result, since a strain or a vibration is so soft that a small error in its stiffness would change it by more than a quarter. A shear thickness vibration's k² is too unsure to count as a result, since a small error in the forces would change it by more than a quarter.", "In a film that its substrate holds in the plane, the transverse coefficient e₃₁,f, which is the charge on its faces for a stretch in the plane, is up to 0.55 C/m² in size, with the film's normal along (x, y, z) = (0.36, 0.74, 0.56). With that normal, e₃₁,f is −0.55 C/m² for a stretch along (x, y, z) = (−0.66, −0.23, 0.72), against −0.11 for one across that. Of the −0.55, +0.62 comes from the electrons with the atoms held, and −1.17 from the atoms' shifts. Its square over the permittivity is too unsure to count as a result, since a small error in the forces would change that by more than a quarter.", "The strain coefficients d are too unsure to count one by one, since together they would change by more than a quarter with C₁₁, C₂₂, … C₆₆ each 1 GPa stiffer and the vibrations stiffer by their likely error. Most of that change comes from the vibrations, the lowest of which is at 25 cm⁻¹. So stiffened, the largest longitudinal d would be 6.9 pC/N, a plate's largest voltage coefficient g would be 78.4 mV m/N and the largest shear coefficient would be 18.0 pC/N. The crystal isn't polar, so an equal pressure on all sides gives no polarisation.", "Those oversensitive figures came out as follows: the longitudinal k² 1.2%, the shear k² 12.1%, e₃₁,f²/ε 3.5 GPa, the largest longitudinal d 10.7 pC/N, a plate's largest g 117.6 mV m/N and the largest shear coefficient 28.1 pC/N."]}, "run_times": {"this_property": ["r²SCAN DFPT Γ-point phonons, permittivity and Born charges with their ground state (8 atoms, 5×5×5 k-mesh, further k-points of its own for the field's response): 48 s on 16 vCPUs (AMD EPYC).", "r²SCAN single point with Berry-phase polarisation, 5 runs (8 atoms, 6×6×6 k-mesh): 38 to 81 s each on 4 vCPUs (AMD EPYC), summing to 5.2 min.", "Together these used 34 vCPU-minutes."]}}